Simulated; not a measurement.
{"formula": "ScTi4Fe5", "space_group": "P4/mmm", "property": "relaxed structure and formation energy", "method": {"name": "r²SCAN", "program": "dft", "known_error": "On alloys and other crystals with few anions or none in our tests, it missed measured formation enthalpies by 0.05 eV per atom and volumes by 1.5% on average. Its competing phases and elements may have used any of our builds. Put on one zero, their energies agreed within 0.13 meV per atom in nine of ten, but about one magnetic run in fifty ended in another state."}, "notes": ["A learned potential took the relaxation's first steps, and DFT finished it. No distortion of lower symmetry was looked for, except any that an order of spins or orbitals brings, so the crystal may be unstable against one.", "The hull is built from a list of measured and predicted phases of these elements, in the same method. Most of those were relaxed by a learned potential and then loosely by DFT, which in a few left the potential's cell as it was.", "In our tests the cohesive energies of 22 transition metals missed by 0.4 eV per atom on average, and a compound carries its elements' errors in proportion.", "The states at the Fermi level are averaged over about 0.1 eV.", "A label such as Ti1 counts that element's sites, in the structure's order.", "The formation energy is relative to hcp Sc (ferromagnetic in r²SCAN, unlike the real metal; the moments lower that metal by about 40 meV per Sc atom), ω-Ti (lower in r²SCAN than its usual form) and ferromagnetic bcc Fe.", "Our list of phases has no other structure of this formula, so none was compared.", "r²SCAN puts the magnetic metals Cr, Fe and Co too low in energy beside many of their compounds, so one that has been made can seem unstable, most of all where that element is among its competing phases. In our tests, the formation energies of CoSb, Co₂P, Zr₂Co, HfCo₂, FeGe, FeSi and Cr₃Si lay about 0.1 to 0.2 eV per atom above measured ones, but those of Pt's alloys with Cr or Fe (CrPt₃, FePt, FePt₃ and Fe₃Pt) lay about as far below."], "structure": {"cell": {"a": 2.961, "c": 14.916}, "sites": [["Sc", "1a", 0, 0, 0], ["Ti", "2g", 0, 0, 0.2033], ["Ti", "2g", 0, 0, 0.4013], ["Fe", "1d", 0.5, 0.5, 0.5], ["Fe", "2h", 0.5, 0.5, 0.1134], ["Fe", "2h", 0.5, 0.5, 0.3059]], "relaxed_in": "r²SCAN", "before_relaxation": {"source": "a calculated one from the Alexandria database", "space_group": "P4/mmm", "cell": {"a": 2.974, "c": 15.009}, "sites": [["Sc", "1a", 0, 0, 0], ["Ti", "2g", 0, 0, 0.2035], ["Ti", "2g", 0, 0, 0.4013], ["Fe", "1d", 0.5, 0.5, 0.5], ["Fe", "2h", 0.5, 0.5, 0.1135], ["Fe", "2h", 0.5, 0.5, 0.3061]]}}, "values": {"formation_energy_eV_per_atom": -0.151, "energy_above_hull_meV_per_atom": 59, "cohesive_energy_eV_per_atom": 4.76, "band_gap_eV": 0.0, "states_at_fermi_level_per_eV_per_atom": 0.21, "unenhanced_sommerfeld_coefficient_mJ_per_K2_per_mol_of_atoms": 0.49, "density_g_per_cm3": 6.55, "volume_Å3_per_atom": 13.08, "magnetic_order": "none", "dimensions_of_bonding": 3, "is_polar": false, "nearest_neighbours_Å": {"Ti–Fe": 2.49, "Sc–Fe": 2.69}, "neighbours": {"Sc": "8 Fe at 2.69 Å, 4 Sc at 2.96 Å and 2 Ti at 3.03 Å", "Ti1": "8 Fe (4 at 2.49 and 4 at 2.59 Å), 5 Ti (1 at 2.95 and 4 at 2.96 Å) and 1 Sc at 3.03 Å", "Ti2": "8 Fe (4 at 2.53 and 4 at 2.56 Å) and 6 Ti (2 at 2.95 and 4 at 2.96 Å)", "Fe1": "8 Ti at 2.56 Å and 6 Fe (2 at 2.89 and 4 at 2.96 Å)", "Fe2": "4 Ti at 2.49 Å, 4 Sc at 2.69 Å and 5 Fe (1 at 2.87 and 4 at 2.96 Å)", "Fe3": "8 Ti (4 at 2.53 and 4 at 2.59 Å) and 6 Fe (1 at 2.87, 1 at 2.89 and 4 at 2.96 Å)"}, "lowest_mixture_of_other_formulas": [{"formula": "TiFe", "space_group": "Pm-3m", "share_of_atoms": 0.733, "formation_energy_eV_per_atom": -0.228, "structure_is_from": "the Materials Project"}, {"formula": "ScTiFe4", "space_group": "F-43m", "share_of_atoms": 0.2, "formation_energy_eV_per_atom": -0.215, "structure_is_by_analogy": true}, {"formula": "Sc", "share_of_atoms": 0.067}], "energy_above_that_mixture_meV_per_atom": 59}, "notes_on_the_results": {"notes": ["The relaxed crystal is itself among the listed phases, one from Alexandria.", "This is the lowest state found from 16 collinear starts. With the two compared states relaxed and with the full k-points, the best magnetic state is ferrimagnetic, with moments of up to 2.3 μB, and lies 32 meV per Fe higher."]}, "run_times": {"relaxation_and_ground_state": ["The learned potential PET-OMat, first guess at the structure, which DFT may not use (10 atoms): 11 s on 4 vCPUs (AMD EPYC).", "r²SCAN single point, 16 runs (10 atoms): from 9 s (507 k-points, light settings) to 1.9 min (324 k-points, spin-polarised, light settings) on 4 vCPUs, summing to 7.5 min.", "r²SCAN single point, 13 runs (spin-polarised): from 15 s (20 atoms, 196 k-points, light settings) to 70 s (40 atoms, 128 k-points, light settings) on 16 vCPUs (AMD EPYC), summing to 5.6 min.", "r²SCAN relaxation, 3 runs (10 atoms): from 9 s (324 k-points, 5 steps) to 27 s (676 k-points, spin-polarised, 7 steps) on 16 vCPUs (AMD EPYC), summing to 58 s.", "r²SCAN single point, 2 runs (10 atoms, spin-polarised, light settings): 45 s (324 k-points) and 63 s (392 k-points) on 4 vCPUs (AMD EPYC).", "r²SCAN single point with band energies (10 atoms, 507 k-points, bands at 169 k-points): 9 s on 16 vCPUs (AMD EPYC).", "Together these used 2.4 vCPU-hours."]}}